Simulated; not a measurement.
{"formula": "Nb6FeNi", "space_group": "I4/mmm", "property": "orbital make-up of the electronic states", "method": {"name": "r²SCAN, with Löwdin's projections of the states", "program": "our DFT code", "known_error": "In our tests on 61 crystals, our DFT code and VASP agreed within 0.05 eV on a centre and 1 point on a share nine times in ten, but another choice of orbitals often changes a share by 10 to 60% of itself, and typically moves a centre by 0.1 eV, or by 0.3 for an early metal's d and 0.7 for a metal's p."}, "notes": ["Our DFT code projects the states on free atoms' orbitals, made orthogonal by Löwdin's method, and our own script averages over energy, so counts and shares are approximate.", "A shell's centre is the mean energy of the middle 80% of its filled states, over all its element's atoms, and its marks are the means around their 10% and 90% points. Its count includes its share of the bonds, so a formally empty shell has one too.", "Energies are from the Fermi level, and states are counted down to −12 eV, or −17 for Nb 4d. A shell may have gaps between its marks, so its centre is a mean and needn't be a level. Weight in a distant band can pull a mark far out, and the centre too.", "Densities of states are of both spins, and are converged to about 5%, except beside narrow peaks and in dips. Those at the Fermi level are averaged over about 0.1 eV, so beside a steep edge they take in its tail.", "The rest of the states lies in shells that aren't named, such as most elements' outer s, or in no orbital, as between the atoms. Most metals' empty p shells aren't projected on, so their neighbours' counts and shares take in part of that weight.", "The remaining notes are on the crystal's structure and ground state.", "r²SCAN puts the magnetic metals Cr, Fe and Co too low in energy beside many of their compounds, so one that has been made can seem unstable, most of all where that element is among its competing phases.", "r²SCAN can give a metal moments that are too large, or that the real one lacks, and can choose the wrong order."], "structure": {"cell": {"a": 4.599, "c": 12.369}, "sites": [["Nb", "4e", 0, 0, 0.2479], ["Nb", "8g", 0, 0.5, 0.119], ["Fe", "2a", 0, 0, 0], ["Ni", "2b", 0, 0, 0.5]], "relaxed_in": "r²SCAN", "starting_structure": "a calculated one from the Alexandria database"}, "values": {"filled_shells": {"Nb 4d": {"electrons_per_atom": 4.3, "centre_eV": -2.02, "lower_mark_eV": -3.8, "upper_mark_eV": -0.5}, "Fe 3d": {"electrons_per_atom": 6.7, "centre_eV": -2.31, "lower_mark_eV": -3.7, "upper_mark_eV": -0.6}, "Ni 3d": {"electrons_per_atom": 8.7, "centre_eV": -2.27, "lower_mark_eV": -3.4, "upper_mark_eV": -0.9}}, "states_at_the_fermi_level_per_eV_per_atom": 0.84, "mean_states_per_eV_per_atom_in_ranges_from_the_fermi_level": {"−1.5 to 0 eV": 1.26, "−0.3 to 0 eV": 1.0, "0 to 0.3 eV": 0.9, "0 to 1.5 eV": 0.81}, "shares_at_the_fermi_level_percent": {"Nb 4d": 66, "Fe 3d": 10, "Ni 3d": 9, "the rest": 15}, "states_at_the_fermi_level_per_eV_per_atom_of_its_element": {"Nb 4d": 0.74, "Fe 3d": 0.7, "Ni 3d": 0.59}}, "ground_state": {"method": "r²SCAN", "program": "our DFT code", "energy_above_hull_meV_per_atom": 101, "magnetic_order": "antiferromagnetic"}, "notes_on_the_results": {"notes": ["Within 1.5 eV of the Fermi level the density of states, per eV and atom and averaged over about 0.1 eV, is highest (1.55) at −0.80 eV. Within 1.5 eV of the Fermi level it is lowest (0.49) at +0.90 eV.", "The remaining notes are on the crystal's structure and ground state.", "Another structure of this formula, one built by analogy with a form of V₆FeNi, in space group Pm-3, lies 45 meV per atom below the crystal."]}, "run_times": {"this_property": ["Our DFT code, r²SCAN single point with density of states (16 atoms, 192 k-points, 1,176-point k-mesh for the density of states, spin-polarised): 75 s on 16 vCPUs (Intel Xeon)."]}}